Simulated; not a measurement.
{"formula": "Y4MgAg3", "space_group": "Pmmm", "property": "relaxed structure and formation energy", "method": {"name": "r²SCAN", "program": "dft", "known_error": "On alloys and other crystals with few anions or none in our tests, it missed measured formation enthalpies by 0.05 eV per atom and volumes by 1.5% on average. Its competing phases and elements may have used any of our builds. Put on one zero, their energies agreed within 0.13 meV per atom in nine of ten, but about one magnetic run in fifty ended in another state."}, "notes": ["A learned potential took the relaxation's first steps, and DFT finished it. No distortion of lower symmetry was looked for, except any that an order of spins or orbitals brings, so the crystal may be unstable against one.", "The hull is built from a list of measured and predicted phases of these elements, in the same method. Most of those were relaxed by a learned potential and then loosely by DFT, which in a few left the potential's cell as it was.", "In our tests the cohesive energies of 22 transition metals missed by 0.4 eV per atom on average, and a compound carries its elements' errors in proportion.", "The states at the Fermi level are averaged over about 0.1 eV.", "A label such as Y1 counts that element's sites, in the structure's order.", "The formation energy is relative to hcp Y (ferromagnetic in r²SCAN, unlike the real metal; the moments lower that metal by about 40 meV per Y atom), hcp Mg and fcc Ag.", "Our list of phases has no other structure of this formula, so none was compared."], "values": {"formation_energy_eV_per_atom": -0.257, "energy_above_hull_meV_per_atom": 13, "cohesive_energy_eV_per_atom": 3.61, "band_gap_eV": 0.0, "states_at_fermi_level_per_eV_per_atom": 0.7, "unenhanced_sommerfeld_coefficient_mJ_per_K2_per_mol_of_atoms": 1.64, "density_g_per_cm3": 5.93, "volume_Å3_per_atom": 24.63, "magnetic_order": "none", "dimensions_of_bonding": 3, "is_polar": false, "nearest_neighbours_Å": {"Y–Ag": 3.09, "Y–Mg": 3.18}, "neighbours": {"Y1": "4 Ag at 3.09 Å, 4 Mg at 3.18 Å and 6 Y (2 at 3.68 and 4 at 3.73 Å)", "Y2": "8 Ag (4 at 3.18 and 4 at 3.25 Å) and 6 Y (4 at 3.59 and 2 at 3.68 Å)", "Y3": "6 Ag (2 at 3.09 and 4 at 3.18 Å), 2 Mg at 3.26 Å and 6 Y (2 at 3.59, 2 at 3.68 and 2 at 3.73 Å)", "Mg": "8 Y (4 at 3.18 and 4 at 3.26 Å), 4 Ag at 3.59 Å and 2 Mg at 3.68 Å", "Ag1": "8 Y (4 at 3.09 and 4 at 3.18 Å) [cube]", "Ag2": "8 Y (2 at 3.09, 4 at 3.18 and 2 at 3.25 Å), 2 Mg at 3.59 Å and 4 Ag (2 at 3.68 and 2 at 3.73 Å)"}, "lowest_mixture_of_other_formulas": [{"formula": "YAg", "space_group": "Pm-3m", "share_of_atoms": 0.75, "formation_energy_eV_per_atom": -0.323, "structure_is_from": "the Materials Project"}, {"formula": "YMg", "space_group": "Pm-3m", "share_of_atoms": 0.25, "formation_energy_eV_per_atom": -0.112, "structure_is_from": "the Materials Project"}], "energy_above_that_mixture_meV_per_atom": 13}, "structure": {"cell": {"a": 3.68, "b": 5.181, "c": 10.332}, "sites": [["Y", "1a", 0, 0, 0], ["Y", "1c", 0, 0, 0.5], ["Y", "2r", 0, 0.5, 0.26], ["Mg", "1f", 0.5, 0.5, 0], ["Ag", "1h", 0.5, 0.5, 0.5], ["Ag", "2s", 0.5, 0, 0.2408]], "relaxed_in": "r²SCAN", "before_relaxation": {"source": "a calculated one from the Alexandria database", "space_group": "Pmmm", "cell": {"a": 3.684, "b": 5.199, "c": 10.392}, "sites": [["Y", "1a", 0, 0, 0], ["Y", "1c", 0, 0, 0.5], ["Y", "2r", 0, 0.5, 0.2578], ["Mg", "1f", 0.5, 0.5, 0], ["Ag", "1h", 0.5, 0.5, 0.5], ["Ag", "2s", 0.5, 0, 0.2413]]}}, "notes_on_the_results": {"notes": ["The relaxed crystal is itself among the listed phases, one from Alexandria.", "No lower state came from starting with parallel or opposed spins."]}, "run_times": {"relaxation_and_ground_state": ["The learned potential PET-MAD, first guess at the structure, which DFT may not use (8 atoms): 11 s on 4 vCPUs (AMD EPYC).", "r²SCAN single point, 9 runs (8 atoms): from 10 s (180 k-points, light settings) to 20 s (440 k-points) on 4 vCPUs (AMD EPYC), summing to 2.5 min.", "r²SCAN single point, 2 runs (16 atoms, 90 k-points, spin-polarised, light settings): 10 to 11 s each on 16 vCPUs (AMD EPYC).", "r²SCAN relaxation (8 atoms, 180 k-points, 5 steps): 9 s on 16 vCPUs (AMD EPYC).", "r²SCAN single point with band energies (8 atoms, 216 k-points, bands at 225 k-points): 11 s on 16 vCPUs (AMD EPYC).", "Together these used 21 vCPU-minutes."]}}